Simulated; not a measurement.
{"formula": "BaV8O21", "space_group": "P-1", "property": "electric field gradients and quadrupole couplings", "method": {"name": "r²SCAN", "program": "dft", "known_error": "In our tests on 74 crystals, 83 quadrupole couplings of various elements lay typically 10% from the measured ones, and within 25% four times in five, though small ones can be far off."}, "notes": ["The gradients are for atoms at rest. Vzz is the tensor's principal value of largest size. A coupling is the size of eQVzz/h, for the isotope's tabulated quadrupole moment Q (Stone, IAEA, INDC(NDS)-0833, 2021). A site's number counts its element's sites in the structure's order.", "The remaining notes are on the crystal's structure and ground state.", "The gap in r²SCAN is typically 20 to 30% too narrow, by our tests."], "caution": "Some of these results are doubtful; see the notes after them.", "structure": {"cell": {"a": 7.108, "b": 7.745, "c": 14.863, "alpha": 89.04, "beta": 89.86, "gamma": 76.87}, "sites": [["Ba", "2i", 0.2364, 0.053, 0.689], ["V", "2i", 0.0445, 0.8197, 0.9249], ["V", "2i", 0.083, 0.6637, 0.5214], ["V", "2i", 0.0712, 0.6195, 0.7293], ["V", "2i", 0.1568, 0.3772, 0.9275], ["V", "2i", 0.3426, 0.625, 0.0725], ["V", "2i", 0.4306, 0.3813, 0.269], ["V", "2i", 0.4117, 0.3397, 0.4762], ["V", "2i", 0.4553, 0.1803, 0.0753], ["O", "1a", 0, 0, 0], ["O", "1d", 0.5, 0, 0], ["O", "2i", 0.0249, 0.9098, 0.8264], ["O", "2i", 0.0319, 0.8154, 0.4455], ["O", "2i", 0.0639, 0.7698, 0.6242], ["O", "2i", 0.0959, 0.6111, 0.0335], ["O", "2i", 0.1071, 0.5716, 0.8587], ["O", "2i", 0.1423, 0.4236, 0.4667], ["O", "2i", 0.1325, 0.4251, 0.6878], ["O", "2i", 0.1727, 0.3335, 0.2611], ["O", "2i", 0.1913, 0.2344, 0.0492], ["O", "2i", 0.1931, 0.2236, 0.8555], ["O", "2i", 0.303, 0.7777, 0.1427], ["O", "2i", 0.3086, 0.765, 0.9514], ["O", "2i", 0.321, 0.6861, 0.7428], ["O", "2i", 0.3526, 0.5862, 0.523], ["O", "2i", 0.3907, 0.5706, 0.3123], ["O", "2i", 0.3927, 0.4274, 0.1408], ["O", "2i", 0.4026, 0.3872, 0.9652], ["O", "2i", 0.4324, 0.191, 0.5536], ["O", "2i", 0.4489, 0.2289, 0.3752], ["O", "2i", 0.4837, 0.0892, 0.1734]], "relaxed_in": "r²SCAN", "starting_structure": "a calculated one from the Materials Project"}, "values": {"sites": {"Ba": {"Vzz_1e21_V_per_m2": -8.44, "asymmetry": 0.87, "isotope": "137Ba", "quadrupole_coupling_size_MHz": 48.2, "highest_NQR_line_MHz": 27.0}, "V1": {"Vzz_1e21_V_per_m2": 4.52, "asymmetry": 0.65, "Vzz_axis": "at 74° to its shortest bond (to O)", "isotope": "51V", "quadrupole_coupling_size_MHz": 5.68, "highest_NQR_line_MHz": 1.16}, "V2": {"Vzz_1e21_V_per_m2": 1.88, "asymmetry": 0.97, "Vzz_axis": "at 36° to its shortest bond (to O)", "isotope": "51V", "quadrupole_coupling_size_MHz": 2.36, "highest_NQR_line_MHz": 0.455}, "V3": {"Vzz_1e21_V_per_m2": -6.96, "asymmetry": 0.11, "Vzz_axis": "towards a neighbouring O", "isotope": "51V", "quadrupole_coupling_size_MHz": 8.75, "highest_NQR_line_MHz": 1.87}, "V4": {"Vzz_1e21_V_per_m2": 2.05, "asymmetry": 0.55, "Vzz_axis": "at 72° to its shortest bond (to O)", "isotope": "51V", "quadrupole_coupling_size_MHz": 2.58, "highest_NQR_line_MHz": 0.535}, "V5": {"Vzz_1e21_V_per_m2": 1.99, "asymmetry": 0.69, "Vzz_axis": "at 72° to its shortest bond (to O)", "isotope": "51V", "quadrupole_coupling_size_MHz": 2.5, "highest_NQR_line_MHz": 0.509}, "V6": {"Vzz_1e21_V_per_m2": -5.32, "asymmetry": 0.37, "Vzz_axis": "towards a neighbouring O", "isotope": "51V", "quadrupole_coupling_size_MHz": 6.68, "highest_NQR_line_MHz": 1.41}, "V7": {"Vzz_1e21_V_per_m2": -1.85, "asymmetry": 0.82, "Vzz_axis": "towards a neighbouring O", "isotope": "51V", "quadrupole_coupling_size_MHz": 2.32, "highest_NQR_line_MHz": 0.462}, "V8": {"Vzz_1e21_V_per_m2": 4.2, "asymmetry": 0.78, "Vzz_axis": "at 72° to its shortest bond (to O)", "isotope": "51V", "quadrupole_coupling_size_MHz": 5.28, "highest_NQR_line_MHz": 1.06}, "O1": {"Vzz_1e21_V_per_m2": 4.32, "asymmetry": 0.86, "isotope": "17O", "quadrupole_coupling_size_MHz": 2.67, "highest_NQR_line_MHz": 0.724}, "O2": {"Vzz_1e21_V_per_m2": 4.27, "asymmetry": 0.94, "isotope": "17O", "quadrupole_coupling_size_MHz": 2.64, "highest_NQR_line_MHz": 0.706}, "O3": {"Vzz_1e21_V_per_m2": -1.69, "asymmetry": 0.47, "isotope": "17O", "quadrupole_coupling_size_MHz": 1.05, "highest_NQR_line_MHz": 0.302}, "O4": {"Vzz_1e21_V_per_m2": -1.35, "asymmetry": 0.92, "isotope": "17O", "quadrupole_coupling_size_MHz": 0.833, "highest_NQR_line_MHz": 0.223}, "O5": {"Vzz_1e21_V_per_m2": 2.64, "asymmetry": 0.82, "isotope": "17O", "quadrupole_coupling_size_MHz": 1.63, "highest_NQR_line_MHz": 0.444}, "O6": {"Vzz_1e21_V_per_m2": 5.03, "asymmetry": 0.39, "isotope": "17O", "quadrupole_coupling_size_MHz": 3.11, "highest_NQR_line_MHz": 0.908}, "O7": {"Vzz_1e21_V_per_m2": 2.53, "asymmetry": 0.81, "isotope": "17O", "quadrupole_coupling_size_MHz": 1.57, "highest_NQR_line_MHz": 0.428}, "O8": {"Vzz_1e21_V_per_m2": -4.66, "asymmetry": 0.81, "isotope": "17O", "quadrupole_coupling_size_MHz": 2.89, "highest_NQR_line_MHz": 0.787}, "O9": {"Vzz_1e21_V_per_m2": 3.41, "asymmetry": 0.9, "isotope": "17O", "quadrupole_coupling_size_MHz": 2.11, "highest_NQR_line_MHz": 0.567}, "O10": {"Vzz_1e21_V_per_m2": -5.71, "asymmetry": 0.08, "isotope": "17O", "quadrupole_coupling_size_MHz": 3.53, "highest_NQR_line_MHz": 1.06}, "O11": {"Vzz_1e21_V_per_m2": 4.41, "asymmetry": 0.73, "isotope": "17O", "quadrupole_coupling_size_MHz": 2.73, "highest_NQR_line_MHz": 0.755}, "O12": {"Vzz_1e21_V_per_m2": -1.65, "asymmetry": 0.4, "isotope": "17O", "quadrupole_coupling_size_MHz": 1.02, "highest_NQR_line_MHz": 0.297}, "O13": {"Vzz_1e21_V_per_m2": -2.8, "asymmetry": 0.12, "isotope": "17O", "quadrupole_coupling_size_MHz": 1.73, "highest_NQR_line_MHz": 0.518}, "O14": {"Vzz_1e21_V_per_m2": 4.49, "asymmetry": 0.73, "isotope": "17O", "quadrupole_coupling_size_MHz": 2.78, "highest_NQR_line_MHz": 0.769}, "O15": {"Vzz_1e21_V_per_m2": -4.88, "asymmetry": 0.43, "isotope": "17O", "quadrupole_coupling_size_MHz": 3.02, "highest_NQR_line_MHz": 0.877}, "O16": {"Vzz_1e21_V_per_m2": -5.23, "asymmetry": 0.76, "isotope": "17O", "quadrupole_coupling_size_MHz": 3.24, "highest_NQR_line_MHz": 0.89}, "O17": {"Vzz_1e21_V_per_m2": 3.57, "asymmetry": 0.38, "isotope": "17O", "quadrupole_coupling_size_MHz": 2.21, "highest_NQR_line_MHz": 0.645}, "O18": {"Vzz_1e21_V_per_m2": 2.14, "asymmetry": 0.89, "isotope": "17O", "quadrupole_coupling_size_MHz": 1.32, "highest_NQR_line_MHz": 0.357}, "O19": {"Vzz_1e21_V_per_m2": 5.19, "asymmetry": 0.45, "isotope": "17O", "quadrupole_coupling_size_MHz": 3.21, "highest_NQR_line_MHz": 0.93}, "O20": {"Vzz_1e21_V_per_m2": -1.63, "asymmetry": 0.93, "isotope": "17O", "quadrupole_coupling_size_MHz": 1.01, "highest_NQR_line_MHz": 0.27}, "O21": {"Vzz_1e21_V_per_m2": -2.47, "asymmetry": 1.0, "isotope": "17O", "quadrupole_coupling_size_MHz": 1.53, "highest_NQR_line_MHz": 0.405}, "O22": {"Vzz_1e21_V_per_m2": -1.67, "asymmetry": 0.51, "isotope": "17O", "quadrupole_coupling_size_MHz": 1.03, "highest_NQR_line_MHz": 0.296}}}, "ground_state": {"method": "r²SCAN", "program": "dft", "energy_above_hull_meV_per_atom": 7, "magnetic_order": "none"}, "notes_on_the_results": {"notes": ["By Löwdin's projections, V1's d orbitals hold 3.19 electrons, and dxy + dx²−y² − (dxz + dyz)/2 − dz² is +0.12, with z along the axis of Vzz; V3's d orbitals hold 3.22 electrons, and dxy + dx²−y² − (dxz + dyz)/2 − dz² is −0.06, with z along the axis of Vzz; V6's d orbitals hold 3.23 electrons, and dxy + dx²−y² − (dxz + dyz)/2 − dz² is +0.02, with z along the axis of Vzz. These counts move charge from anions to cations, so they compare only between sites with like neighbours, and to about 0.03 electron. A positive imbalance makes Vzz more positive, but uneven p orbitals, which aren't counted, often outweigh it.", "Where the asymmetry is near 1, Vzz's sign and axis say little."]}, "run_times": {"this_property": ["r²SCAN single point with electric field gradients (60 atoms, 48 k-points): 51 s on 16 vCPUs (AMD EPYC).", "r²SCAN single point (60 atoms, 48 k-points): 92 s on 16 vCPUs (AMD EPYC).", "Together these used 38 vCPU-minutes."]}}